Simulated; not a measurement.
{"formula": "Fe3B7O13I", "space_group": "R3c", "property": "magnetic ground state among collinear orders", "method": {"name": "r²SCAN+U (U = 2.5 eV on Fe)", "program": "dft", "known_error": "On oxides and halides with a U in our tests, it told rightly whether a magnet has a net moment or is an antiferromagnet in 158 of 184, missed measured ordered moments by 0.3 μB on average, and gave an order to 10 of 11 that really have none. Its competing phases and elements may have used any of our builds. Put on one zero, their energies agreed within 0.13 meV per atom in nine of ten, but about one magnetic run in fifty ended in another state."}, "notes": ["The moments are spins alone, and a site's is that within a sphere whose radius is about 0.4 of its atom's shortest bond.", "A label such as O3 counts that element's sites, in the structure's order.", "The values with spin–orbit coupling rest on a further run, with no atom moved and the spins started along c. All the others leave it out.", "In our tests on oxides, the gap in r²SCAN with a U missed measured ones by 0.5 eV on average, and was about as often too wide as too narrow."], "caution": "Some of these results are doubtful; see the notes after them.", "structure": {"cell": {"a": 8.674, "c": 21.238}, "sites": [["Fe", "18b", 0.0216, 0.5107, 0], ["B", "6a", 0, 0, 0.1021], ["B", "18b", 0.0038, 0.5007, 0.2515], ["B", "18b", 0.0995, 0.2022, 0.4738], ["O", "6a", 0, 0, 0.4901], ["O", "18b", 0.0018, 0.1593, 0.6061], ["O", "18b", 0.0224, 0.2217, 0.9152], ["O", "18b", 0.0294, 0.4442, 0.6904], ["O", "18b", 0.0767, 0.379, 0.1316], ["I", "6a", 0, 0, 0.2568]], "relaxed_in": "r²SCAN+U (U = 2.5 eV on Fe)", "starting_structure": "a calculated one from the Materials Project"}, "values": {"magnetic_order": "antiferromagnetic", "kind_of_order_is_decided_in_this_method": true, "net_moment_μB_per_formula_unit": 0.0, "site_moments_μB": {"Fe": [3.4, -3.4], "O3": [0.03, -0.03]}, "with_spin_orbit": {"sizes_of_spin_moments_μB": {"Fe": 3.4}}, "without_it_on_the_same_k_points": {"sizes_of_spin_moments_μB": {"Fe": 3.4}}, "list_of_orders": [{"order": "the ground state's order (spins opposed in 2/3 of the Fe–Fe pairs at 4.06 Å, 1/3 at 4.34 Å, all of the other Fe–Fe pairs at 6.13 Å and all of the bridged Fe–Fe pairs at 6.13 Å)", "energy_meV_per_magnetic_atom": -13.3}, {"order": "spins opposed in none of the Fe–Fe pairs at 4.06 Å, all at 4.34 Å, all of the other Fe–Fe pairs at 6.13 Å and all of the bridged Fe–Fe pairs at 6.13 Å", "energy_meV_per_magnetic_atom": -13.2}, {"order": "spins opposed in 2/3 of the Fe–Fe pairs at 4.06 Å, 1/3 at 4.34 Å, 2/3 of the other Fe–Fe pairs at 6.13 Å and 2/3 of the bridged Fe–Fe pairs at 6.13 Å", "energy_meV_per_magnetic_atom": -9.5}, {"order": "parallel spins", "energy_meV_per_magnetic_atom": 0}]}, "ground_state": {"method": "r²SCAN+U", "program": "dft", "energy_above_hull_meV_per_atom": 0}, "notes_on_the_results": {"notes": ["By their coarse meshes of k-points, the list's energies can be several meV off.", "Spins are opposed in 2/3 of the Fe–Fe pairs at 4.06 Å and in 1/3 at 4.34 Å. The spins form alternating (101) layers, 3.5 Å apart. The pairs that I bridges at over 140° are Fe–I–Fe at 6.13 Å (179°), all opposed.", "This is the lowest state found from 13 collinear starts. The list's distances and energies, per Fe, are from rougher runs with fewer k-points, on the structure relaxed from parallel spins. With the full k-points, and relaxed only where that promised a gain, this state lies 13.3 meV per Fe below parallel spins. Relaxing this order promised next to no gain, so its structure is the one to which the parallel start relaxed. The list leaves out further states, from −9.1 up.", "The electrons with a U may settle in several states, and this is the lowest that a search found in this cell."]}}